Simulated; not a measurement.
{"formula": "Ca2Co5Si4", "space_group": "Fmmm", "property": "orbital make-up of the electronic states", "method": {"name": "r²SCAN, with Löwdin's projections of the states", "program": "our DFT code", "known_error": "In our tests on 61 crystals, our DFT code and VASP agreed within 0.05 eV on a centre and 1 point on a share nine times in ten, but another choice of orbitals often changes a share by 10 to 60% of itself, and typically moves a centre by 0.1 eV, or by 0.3 for an early metal's d and 0.7 for a metal's p."}, "notes": ["Our DFT code projects the states on free atoms' orbitals, made orthogonal by Löwdin's method, and our own script averages over energy, so counts and shares are approximate.", "A shell's centre is the mean energy of the middle 80% of its filled states, over all its element's atoms, and its marks are the means around their 10% and 90% points. Its count includes its share of the bonds, so a formally empty shell has one too.", "Energies are from the Fermi level, and states are counted down to −12 eV, or −17 for Si 3p. A shell may have gaps between its marks, so its centre is a mean and needn't be a level. Weight in a distant band can pull a mark far out, and the centre too.", "Densities of states are of both spins, and are converged to about 5%, except beside narrow peaks and in dips. Those at the Fermi level are averaged over about 0.1 eV, so beside a steep edge they take in its tail.", "The rest of the states lies in shells that aren't named, such as most elements' outer s, or in no orbital, as between the atoms. Most metals' empty p shells aren't projected on, so their neighbours' counts and shares take in part of that weight.", "The empty d shell of Ca is projected on for the shares, and not for the counts.", "The d shell of Ca is wide enough to take in part of the neighbours' states, so its weight at the Fermi level can be too high.", "The remaining notes are on the crystal's structure and ground state.", "r²SCAN puts the magnetic metals Cr, Fe and Co too low in energy beside many of their compounds, so one that has been made can seem unstable, most of all where that element is among its competing phases.", "r²SCAN can give a metal moments that are too large, or that the real one lacks, and can choose the wrong order."], "structure": {"cell": {"a": 5.427, "b": 9.532, "c": 12.526}, "sites": [["Ca", "8i", 0, 0, 0.3674], ["Co", "4a", 0, 0, 0], ["Co", "8e", 0.25, 0.25, 0], ["Co", "8f", 0.25, 0.25, 0.25], ["Si", "16m", 0, 0.1526, 0.1311]], "relaxed_in": "r²SCAN", "starting_structure": "a calculated one from the Alexandria database"}, "values": {"filled_shells": {"Co 3d": {"electrons_per_atom": 8.1, "centre_eV": -2.15, "lower_mark_eV": -4.1, "upper_mark_eV": -0.9}, "Si 3p": {"electrons_per_atom": 3.1, "centre_eV": -3.83, "lower_mark_eV": -6.4, "upper_mark_eV": -1.5}}, "states_at_the_fermi_level_per_eV_per_atom": 0.32, "mean_states_per_eV_per_atom_in_ranges_from_the_fermi_level": {"−1.5 to 0 eV": 0.9, "−0.3 to 0 eV": 0.39, "0 to 0.3 eV": 0.35, "0 to 1.5 eV": 0.55}, "shares_at_the_fermi_level_percent": {"Co 3d": 48, "Si 3p": 22, "Ca 3d": 13, "the rest": 18}, "states_at_the_fermi_level_per_eV_per_atom_of_its_element": {"Ca 3d": 0.23, "Co 3d": 0.34, "Si 3p": 0.2}}, "ground_state": {"method": "r²SCAN", "program": "our DFT code", "energy_above_hull_meV_per_atom": 83, "magnetic_order": "antiferromagnetic"}, "notes_on_the_results": {"notes": ["Within 1.5 eV of the Fermi level the density of states, per eV and atom and averaged over about 0.1 eV, is highest (1.82) at −1.45 eV. It stays above half of that from −2.93 to −0.73 eV, which reaches beyond those 1.5 eV. Within 1.5 eV of the Fermi level it is lowest (0.32) at the Fermi level."]}, "run_times": {"this_property": ["Our DFT code, r²SCAN single point with density of states, 2 runs (22 atoms, 175 k-points, 972-point k-mesh for the density of states, spin-polarised): 83 to 98 s each on 16 vCPUs (AMD EPYC).", "Of these, the runs added for the analysis of the shells (methods run: r²SCAN) used 26 vCPU-minutes.", "Of these, the runs added for the analysis of the Fermi level (methods run: r²SCAN) used 22 vCPU-minutes.", "A calculation may also rest on runs that weren't added for it."]}}